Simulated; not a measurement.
{"series": "A free film of a compound in the phase wurtzite (P6₃mc) with (11-20) faces, 3 layers of cations thick, at its crystal's own lattice, bare", "what_changes": "the compound", "about": "These values are gathered from the members' own records, and the series may have further members that aren't given here. A pair of members is compared in the methods that have both. The methods disagree on it if two put it in opposite orders, each by more than any stated margin, and it's otherwise too close to tell if one is within that margin. Signs are counted likewise. A percentage is null where the mean size is within the margin. Agreement between methods doesn't show that they're right.", "quantities": [{"quantity": "the mean surface energy of its two faces, in J/m²", "methods_and_checks": ["Single points, in VASP unless another code is named, on r²SCAN+rVV10 structures that the learned potential PET-MAD searched, at 0 K with static nuclei. One-shot HSE06 is HSE06's energy and levels on r²SCAN+rVV10's orbitals, without self-consistency. r²SCAN+rVV10's bare surface energies, as means over Wulff shapes, against 17 measured on oxides, nearly all by calorimetry on powders: 28% off on average (our mark is 25%), and 7 are too large in size; the changes between them are 79% off (mark 50%), and 37 of 49 go the right way. This missed our marks. The measurements disagree too: monoclinic ZrO2 has 3.45 J/m² by its heat of solution (Radha et al., 2009), and 1.93 by that of adsorbing water (Drazin and Castro, 2015). r²SCAN+rVV10's shifts of the outer atoms, against 18 from diffraction on TiO2, Al2O3, MgO and ZnO: 64% off on average (our mark is 40%), and 12 are too large in size; 16 of 18 have the right sign. This missed our marks. A search with twice the effort, from another seed, found a lower form, by over 0.02 J/m², in 0 of 40 bare films that keep their phase. The largest gain was 0.00 J/m², or 0% of their mean surface energy. The records give the forms so found, but a film with no such start may have missed as much."], "members": [{"member": "AlN", "r²SCAN+rVV10": 2.809, "r²SCAN": 2.63, "PBEsol": 2.523, "LDA": 2.666, "one-shot HSE06": 2.542, "HSE06": 2.536}, {"member": "GaN", "r²SCAN+rVV10": 2.26, "r²SCAN": 2.051, "PBEsol": 1.955, "LDA": 2.145, "one-shot HSE06": 1.969, "HSE06": 1.962}, {"member": "ZnO", "r²SCAN+rVV10": 1.377, "r²SCAN": 1.208, "PBEsol": 1.09, "LDA": 1.267, "one-shot HSE06": 1.081, "HSE06": 1.079}], "agreement": {"margin": 0.02, "all methods": {"on_each_member's_sign": {"agree": 3, "disagree": 0}, "on_each_pair's_order": {"agree": 3, "disagree": 0}}, "r²SCAN against r²SCAN+rVV10": {"on_each_member's_sign": {"agree": 3, "disagree": 0}, "on_each_pair's_order": {"agree": 3, "disagree": 0}, "mean_difference": -0.186, "mean_absolute_difference_as_percent_of_the_mean_size": 8.6, "mean_absolute_difference_in_changes_between_members_as_percent_of_their_mean_size": 2.8}, "PBEsol against r²SCAN+rVV10": {"on_each_member's_sign": {"agree": 3, "disagree": 0}, "on_each_pair's_order": {"agree": 3, "disagree": 0}, "mean_difference": -0.293, "mean_absolute_difference_as_percent_of_the_mean_size": 13.6, "mean_absolute_difference_in_changes_between_members_as_percent_of_their_mean_size": 1.3}, "LDA against r²SCAN+rVV10": {"on_each_member's_sign": {"agree": 3, "disagree": 0}, "on_each_pair's_order": {"agree": 3, "disagree": 0}, "mean_difference": -0.123, "mean_absolute_difference_as_percent_of_the_mean_size": 5.7, "mean_absolute_difference_in_changes_between_members_as_percent_of_their_mean_size": 2.3}, "one-shot HSE06 against r²SCAN+rVV10": {"on_each_member's_sign": {"agree": 3, "disagree": 0}, "on_each_pair's_order": {"agree": 3, "disagree": 0}, "mean_difference": -0.285, "mean_absolute_difference_as_percent_of_the_mean_size": 13.2, "mean_absolute_difference_in_changes_between_members_as_percent_of_their_mean_size": 2.0}, "HSE06 against r²SCAN+rVV10": {"on_each_member's_sign": {"agree": 3, "disagree": 0}, "on_each_pair's_order": {"agree": 3, "disagree": 0}, "mean_difference": -0.29, "mean_absolute_difference_as_percent_of_the_mean_size": 13.5, "mean_absolute_difference_in_changes_between_members_as_percent_of_their_mean_size": 1.7}}}, {"quantity": "the film's energy over the compound's usual crystal, in meV per cation", "methods_and_checks": ["Single points, in VASP unless another code is named, on r²SCAN+rVV10 structures that the learned potential PET-MAD searched, at 0 K with static nuclei. One-shot HSE06 is HSE06's energy and levels on r²SCAN+rVV10's orbitals, without self-consistency. r²SCAN+rVV10's bare surface energies, as means over Wulff shapes, against 17 measured on oxides, nearly all by calorimetry on powders: 28% off on average (our mark is 25%), and 7 are too large in size; the changes between them are 79% off (mark 50%), and 37 of 49 go the right way. This missed our marks. The measurements disagree too: monoclinic ZrO2 has 3.45 J/m² by its heat of solution (Radha et al., 2009), and 1.93 by that of adsorbing water (Drazin and Castro, 2015). r²SCAN+rVV10's shifts of the outer atoms, against 18 from diffraction on TiO2, Al2O3, MgO and ZnO: 64% off on average (our mark is 40%), and 12 are too large in size; 16 of 18 have the right sign. This missed our marks. A search with twice the effort, from another seed, found a lower form, by over 0.02 J/m², in 0 of 40 bare films that keep their phase. The largest gain was 0.00 J/m², or 0% of their mean surface energy. The records give the forms so found, but a film with no such start may have missed as much."], "members": [{"member": "AlN", "r²SCAN+rVV10": 1560.5, "r²SCAN": 1461.0, "PBEsol": 1401.3, "LDA": 1480.9, "one-shot HSE06": 1412.1, "HSE06": 1408.7}, {"member": "GaN", "r²SCAN+rVV10": 1345.8, "r²SCAN": 1221.0, "PBEsol": 1163.8, "LDA": 1277.2, "one-shot HSE06": 1172.1, "HSE06": 1168.4}, {"member": "ZnO", "r²SCAN+rVV10": 833.7, "r²SCAN": 731.4, "PBEsol": 659.8, "LDA": 766.8, "one-shot HSE06": 654.6, "HSE06": 653.1}], "agreement": {"margin": 3.0, "all methods": {"on_each_member's_sign": {"agree": 3, "disagree": 0}, "on_each_pair's_order": {"agree": 3, "disagree": 0}}, "r²SCAN against r²SCAN+rVV10": {"on_each_member's_sign": {"agree": 3, "disagree": 0}, "on_each_pair's_order": {"agree": 3, "disagree": 0}, "mean_difference": -109.0, "mean_absolute_difference_as_percent_of_the_mean_size": 8.7, "mean_absolute_difference_in_changes_between_members_as_percent_of_their_mean_size": 3.5}, "PBEsol against r²SCAN+rVV10": {"on_each_member's_sign": {"agree": 3, "disagree": 0}, "on_each_pair's_order": {"agree": 3, "disagree": 0}, "mean_difference": -172.0, "mean_absolute_difference_as_percent_of_the_mean_size": 13.8, "mean_absolute_difference_in_changes_between_members_as_percent_of_their_mean_size": 3.1}, "LDA against r²SCAN+rVV10": {"on_each_member's_sign": {"agree": 3, "disagree": 0}, "on_each_pair's_order": {"agree": 3, "disagree": 0}, "mean_difference": -71.7, "mean_absolute_difference_as_percent_of_the_mean_size": 5.8, "mean_absolute_difference_in_changes_between_members_as_percent_of_their_mean_size": 1.7}, "one-shot HSE06 against r²SCAN+rVV10": {"on_each_member's_sign": {"agree": 3, "disagree": 0}, "on_each_pair's_order": {"agree": 3, "disagree": 0}, "mean_difference": -167.0, "mean_absolute_difference_as_percent_of_the_mean_size": 13.4, "mean_absolute_difference_in_changes_between_members_as_percent_of_their_mean_size": 4.2}, "HSE06 against r²SCAN+rVV10": {"on_each_member's_sign": {"agree": 3, "disagree": 0}, "on_each_pair's_order": {"agree": 3, "disagree": 0}, "mean_difference": -170.0, "mean_absolute_difference_as_percent_of_the_mean_size": 13.6, "mean_absolute_difference_in_changes_between_members_as_percent_of_their_mean_size": 4.0}}}, {"quantity": "the film's gap, in eV", "methods_and_checks": ["Single points, in VASP unless another code is named, on r²SCAN+rVV10 structures that the learned potential PET-MAD searched, at 0 K with static nuclei. One-shot HSE06 is HSE06's energy and levels on r²SCAN+rVV10's orbitals, without self-consistency. The crystals' ionisation energies in HSE06, one-shot or self-consistent, against 9 from photoemission on oxides and GaN: 7% off on average (our mark is 10%), and 3 are too large in size; the changes between them are 71% off (mark 50%), and 24 of 27 go the right way. This missed our marks. A search with twice the effort, from another seed, found a lower form, by over 0.02 J/m², in 0 of 40 bare films that keep their phase. The largest gain was 0.00 J/m², or 0% of their mean surface energy. The records give the forms so found, but a film with no such start may have missed as much. One-shot gaps are wider than self-consistent ones by 10% in TiO2, 32% in CeO2, and within 5% of them in our other compounds that had both."], "members": [{"member": "AlN", "r²SCAN+rVV10": 2.52, "one-shot HSE06": 3.22, "HSE06": 3.23}, {"member": "GaN", "r²SCAN+rVV10": 1.57, "one-shot HSE06": 2.46, "HSE06": 2.44}, {"member": "ZnO", "r²SCAN+rVV10": 1.95, "one-shot HSE06": 3.28, "HSE06": 3.19}], "agreement": {"margin": 0.05, "all methods": {"on_each_member's_sign": {"agree": 3, "disagree": 0}, "on_each_pair's_order": {"agree": 2, "disagree": 1}}, "one-shot HSE06 against r²SCAN+rVV10": {"on_each_member's_sign": {"agree": 3, "disagree": 0}, "on_each_pair's_order": {"agree": 2, "disagree": 1}, "mean_difference": 0.973, "mean_absolute_difference_as_percent_of_the_mean_size": 48.3, "mean_absolute_difference_in_changes_between_members_as_percent_of_their_mean_size": 66.3}, "HSE06 against r²SCAN+rVV10": {"on_each_member's_sign": {"agree": 3, "disagree": 0}, "on_each_pair's_order": {"agree": 2, "disagree": 0, "too_close_to_tell": 1}, "mean_difference": 0.94, "mean_absolute_difference_as_percent_of_the_mean_size": 46.7, "mean_absolute_difference_in_changes_between_members_as_percent_of_their_mean_size": 55.8}}}, {"quantity": "the crystal's ionisation energy through the film's faces, as their mean, in eV", "methods_and_checks": ["Single points, in VASP unless another code is named, on r²SCAN+rVV10 structures that the learned potential PET-MAD searched, at 0 K with static nuclei. One-shot HSE06 is HSE06's energy and levels on r²SCAN+rVV10's orbitals, without self-consistency. The crystals' ionisation energies in HSE06, one-shot or self-consistent, against 9 from photoemission on oxides and GaN: 7% off on average (our mark is 10%), and 3 are too large in size; the changes between them are 71% off (mark 50%), and 24 of 27 go the right way. This missed our marks. A search with twice the effort, from another seed, found a lower form, by over 0.02 J/m², in 0 of 40 bare films that keep their phase. The largest gain was 0.00 J/m², or 0% of their mean surface energy. The records give the forms so found, but a film with no such start may have missed as much. One-shot gaps are wider than self-consistent ones by 10% in TiO2, 32% in CeO2, and within 5% of them in our other compounds that had both."], "members": [{"member": "AlN", "r²SCAN+rVV10": 5.97, "one-shot HSE06": 6.54, "HSE06": 6.41}, {"member": "GaN", "r²SCAN+rVV10": 5.86, "one-shot HSE06": 6.4, "HSE06": 6.24}, {"member": "ZnO", "r²SCAN+rVV10": 5.91, "one-shot HSE06": 6.97, "HSE06": 6.66}], "agreement": {"margin": 0.05, "all methods": {"on_each_member's_sign": {"agree": 3, "disagree": 0}, "on_each_pair's_order": {"agree": 1, "disagree": 1, "too_close_to_tell": 1}}, "one-shot HSE06 against r²SCAN+rVV10": {"on_each_member's_sign": {"agree": 3, "disagree": 0}, "on_each_pair's_order": {"agree": 1, "disagree": 1, "too_close_to_tell": 1}, "mean_difference": 0.723, "mean_absolute_difference_as_percent_of_the_mean_size": 12.2, "mean_absolute_difference_in_changes_between_members_as_percent_of_their_mean_size": 472.7}, "HSE06 against r²SCAN+rVV10": {"on_each_member's_sign": {"agree": 3, "disagree": 0}, "on_each_pair's_order": {"agree": 1, "disagree": 1, "too_close_to_tell": 1}, "mean_difference": 0.523, "mean_absolute_difference_as_percent_of_the_mean_size": 8.9, "mean_absolute_difference_in_changes_between_members_as_percent_of_their_mean_size": 336.4}}}, {"quantity": "the mean surface stress, in N/m", "methods_and_checks": ["Single points, in VASP unless another code is named, on r²SCAN+rVV10 structures that the learned potential PET-MAD searched, at 0 K with static nuclei. One-shot HSE06 is HSE06's energy and levels on r²SCAN+rVV10's orbitals, without self-consistency. It hasn't been checked against measurements. A search with twice the effort, from another seed, found a lower form, by over 0.02 J/m², in 0 of 40 bare films that keep their phase. The largest gain was 0.00 J/m², or 0% of their mean surface energy. The records give the forms so found, but a film with no such start may have missed as much."], "members": [{"member": "AlN", "r²SCAN+rVV10": -0.1}, {"member": "GaN", "r²SCAN+rVV10": -0.07}, {"member": "ZnO", "r²SCAN+rVV10": -0.26}]}, {"quantity": "the polar shift in the film's middle, as a percentage of the crystal's", "methods_and_checks": ["Single points, in VASP unless another code is named, on r²SCAN+rVV10 structures that the learned potential PET-MAD searched, at 0 K with static nuclei. One-shot HSE06 is HSE06's energy and levels on r²SCAN+rVV10's orbitals, without self-consistency. It hasn't been checked against measurements. A search with twice the effort, from another seed, found a lower form, by over 0.02 J/m², in 0 of 40 bare films that keep their phase. The largest gain was 0.00 J/m², or 0% of their mean surface energy. The records give the forms so found, but a film with no such start may have missed as much."], "members": [{"member": "AlN", "r²SCAN+rVV10": 100.0}, {"member": "GaN", "r²SCAN+rVV10": 99.0}, {"member": "ZnO", "r²SCAN+rVV10": 100.0}]}]}